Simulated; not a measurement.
{"formula": "Zr2Cu3Ga", "space_group": "Fmmm", "property": "orbital make-up of the electronic states", "method": {"name": "r²SCAN, with Löwdin's projections of the states", "program": "our DFT code", "known_error": "In our tests on 61 crystals, our DFT code and VASP agreed within 0.05 eV on a centre and 1 point on a share nine times in ten, but another choice of orbitals often changes a share by 10 to 60% of itself, and typically moves a centre by 0.1 eV, or by 0.3 for an early metal's d and 0.7 for a metal's p."}, "notes": ["Our DFT code projects the states on free atoms' orbitals, made orthogonal by Löwdin's method, and our own script averages over energy, so counts and shares are approximate.", "A shell's centre is the mean energy of the middle 80% of its filled states, over all its element's atoms, and its marks are the means around their 10% and 90% points. Its count includes its share of the bonds, so a formally empty shell has one too.", "Energies are from the Fermi level, and states are counted down to −12 eV, or −17 for Zr 4d, Ga 4s and Ga 4p. A shell may have gaps between its marks, so its centre is a mean and needn't be a level. Weight in a distant band can pull a mark far out, and the centre too.", "Densities of states are of both spins, and are converged to about 5%, except beside narrow peaks and in dips. Those at the Fermi level are averaged over about 0.1 eV, so beside a steep edge they take in its tail.", "The rest of the states lies in shells that aren't named, such as most elements' outer s, or in no orbital, as between the atoms. Most metals' empty p shells aren't projected on, so their neighbours' counts and shares take in part of that weight."], "values": {"filled_shells": {"Zr 4d": {"electrons_per_atom": 3.2, "centre_eV": -2.22, "lower_mark_eV": -5.2, "upper_mark_eV": -0.3}, "Cu 3d": {"electrons_per_atom": 9.7, "centre_eV": -3.34, "lower_mark_eV": -4.2, "upper_mark_eV": -2.4}, "Ga 4s": {"electrons_per_atom": 1.2, "centre_eV": -6.89, "lower_mark_eV": -8.5, "upper_mark_eV": -2.3}, "Ga 4p": {"electrons_per_atom": 2.7, "centre_eV": -2.76, "lower_mark_eV": -5.5, "upper_mark_eV": -0.5}}, "states_at_the_fermi_level_per_eV_per_atom": 0.69, "mean_states_per_eV_per_atom_in_ranges_from_the_fermi_level": {"−1.5 to 0 eV": 0.62, "−0.3 to 0 eV": 0.62, "0 to 0.3 eV": 0.77, "0 to 1.5 eV": 0.51}, "shares_at_the_fermi_level_percent": {"Zr 4d": 58, "Ga 4p": 13, "Cu 3d": 11, "Ga 4s": 1, "the rest": 17}, "states_at_the_fermi_level_per_eV_per_atom_of_its_element": {"Zr 4d": 1.2, "Cu 3d": 0.16, "Ga 4s": 0.038, "Ga 4p": 0.56}}, "structure": {"cell": {"a": 6.001, "b": 8.542, "c": 14.799}, "sites": [["Zr", "8f", 0.25, 0.25, 0.25], ["Zr", "8g", 0.2423, 0, 0], ["Cu", "8i", 0, 0, 0.1665], ["Cu", "16m", 0, 0.2505, 0.0831], ["Ga", "8i", 0, 0, 0.3339]], "relaxed_in": "r²SCAN", "starting_structure": "a calculated one from the Alexandria database"}, "ground_state": {"method": "r²SCAN", "program": "our DFT code", "energy_above_hull_meV_per_atom": 73, "magnetic_order": "none"}, "notes_on_the_results": {"notes": ["Within 1.5 eV of the Fermi level the density of states, per eV and atom and averaged over about 0.1 eV, is highest (0.82) at +0.30 eV. Within 1.5 eV of the Fermi level it is lowest (0.28) at +0.90 eV."]}, "run_times": {"this_property": ["Our DFT code, r²SCAN single point with density of states (12 atoms, 8×8×8 k-mesh, 14×14×14 k-mesh for the density of states): 35 s on 16 vCPUs (AMD EPYC)."]}}